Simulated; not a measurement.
{"what": "The passage of one Kr atom from the gas through monolayer h-BN with a 16-atom hole (four rings, fused as in pyrene) whose 10 rim atoms each carry one H.", "series": ["Gases through monolayer h-BN with a 16-atom hole (four rings, fused as in pyrene) whose 10 rim atoms each carry one H (the gas changes)", "Kr through openings in monolayer h-BN (the opening changes)", "Kr through sheets with a 16-atom hole (four rings, fused as in pyrene) whose 10 rim atoms each carry one H (the sheet changes)"], "method": "Plane-wave PAW DFT in VASP 6.6.1, with Gaussian smearing of 0.01 eV, and a correction of the energy for the cell's dipole. Structures, and every value that names no other method, are from r²SCAN+rVV10 on Γ alone, at its own lattice constant. Structures, paths and vibrations are on quicker settings (450 eV, coarser grids and softer datasets), and the values under energies are single points at 500 eV. At each minimum and top the next lower total moment was tried too. So was the next higher, if the free guest and the empty sheet have that much, if moments were opposed, or if the gap for turning a spin was under 1.2 eV. Where a low-lying state had two or more unpaired electrons on separate atoms, one start with those opposed was tried as well. The values of HSE06+D3(BJ), rev-vdW-DF2, RPBE+D3(0) are single points at those structures, from r²SCAN+rVV10's lowest spin state and any of another total within 0.4 eV, and not their own minima or saddles. D3 is added by the library dftd3, with no three-body term. The periodic cell is neutral, with one guest, and the sheet free-standing, with no substrate or field. Spin is collinear, with no spin–orbit coupling. Energies are static, with no zero-point or thermal terms, except where they say so.", "search": "The learned potential PET-MAD-S 1.6 proposed the structures. It relaxed the gas from 36 random places and turns within the sheet, each at a fixed height and within 4.2 Å of the defect's middle, and from ten above it. From 1 of the lowest of those in which the gas and the sheet stayed whole, it pulled the gas out to both sides, which gave 1 whole way through. r²SCAN+rVV10 followed the lowest from end to end, by our own optimiser: each image was relaxed across the path, with a spring to its proposed place, and the saddles of any highest humps were then converged with no spring. A saddle's order was tested only in the gas's own vibrations. Minima were relaxed in r²SCAN+rVV10 with every atom free and the cell fixed. No way was tried on which the gas comes out in pieces or changes atoms with the sheet, and reactions weren't searched for, so a lower route or minimum may exist.", "lab_check": "This kind missed four of its five marks against measurements, in r²SCAN+rVV10, one of them only for want of two rates. The barriers out of bilayer silica's cage for Ar, Kr and Xe are 1% under, 11% over and 22% over those that we infer from release temperatures on Ru (Zhong et al., Adv. Funct. Mater. 29, 1806583), so their rise from Ar to Xe is 57% too steep. Ten wells on graphene are 19% deeper in all than values scaled from graphite's, and neon's twice as deep. Three wells' heights are within 4%. Of twelve measured limits on rates through perfect sheets, ten are met, and for two we have no rate. We found no measured barrier for a known vacancy, boundary or hole, so those are unchecked.", "known_errors": "The search can miss a lower path or minimum. Eight random cases were searched again, harder and from another seed: seven gave the same within 2 meV, and one a top 16% higher. In cells 1.8 times as large, three cases on graphene and h-BN had tops and wells within 7%. The other functionals are at the main one's lattice constant, so part of their spread is strain. In graphene and h-BN, RPBE gains about 0.8 eV for each Å by which the sheet's bonds lengthen in all, which can be most of a low barrier, and rev-vdW-DF2 a third of that. On the chalcogenides that turns the relaxations' noise into up to 0.01 eV, or all of helium's well. ", "definitions": "Energies count from the free, relaxed gas and the empty sheet, unless they say otherwise. The path runs from above the sheet to below it. A height is that of the gas's centre of mass over the sheet's middle plane, as that lies about the opening. A well is a minimum in which the gas is whole, and none of its atoms lies within 1.2 times their covalent radii's sum of one of the sheet's. A minimum that fails that test counts as bonded, but for a noble gas's. The energy that is simply called the well's is that of the lowest before the path's first hump, or where the faces are alike or, as here, a flat sheet buckles by under 0.3 Å, of any deeper one after its last, whose mirror image would come first. One within the opening is any between the first and last humps, and can lie outside the sheet. The contacts are the shortest, and the tightest for the atoms' covalent radii, and needn't be whole shells. An element's widening is the mean move, away from the gas and within the sheet's plane, of its atom that is nearest to the gas and any up to 0.3 Å further.", "empty_sheet": {"cell": "B56N56H10", "lattice_constant_A": 2.498, "faces_are_alike": false, "widest_straight_channel_radius_to_the_nuclei_A": 2.97, "buckling_A": 0.24, "cell_moment_muB": 0, "gap_between_the_cells_levels_at_Γ_eV": {"r²SCAN+rVV10": 5.06, "HSE06+D3(BJ)": 5.79}, "about": "This is the lowest form that was found from starts near the plain cut. One whose atoms have hopped to other sites could be lower.", "largest_move_as_the_opening_relaxed_A": 0.46}, "free_gas": {"moment_muB": 0}, "outcome": "In r²SCAN+rVV10 the path's images show no hump of over 0.02 eV, so no saddle was climbed.", "energies": {"well_over_the_free_gas_eV": {"r²SCAN+rVV10": -0.148, "HSE06+D3(BJ)": -0.159, "rev-vdW-DF2": -0.128, "RPBE+D3(0)": -0.15}}, "agreement": {"well_over_the_free_gas": "The 4 functionals span 0.031 eV (21% of r²SCAN+rVV10's value), and agree on the sign."}, "well": {"height_A": -1.02, "from_the_axis_A": 0.66, "closest_contacts_A": ["Kr to H 3.09", "Kr to H 3.09", "Kr to H 3.11", "Kr to H 3.11", "Kr to H 3.31", "Kr to H 3.32"], "bader_charge_e": 0.01, "largest_move_of_a_sheet_atom_A": 0.09, "cell_moment_muB": 0, "gap_between_the_cells_levels_at_Γ_eV": {"r²SCAN+rVV10": 5.05, "HSE06+D3(BJ)": 5.78}}, "path": {"about": "In r²SCAN+rVV10 on the quicker settings, with the smearing's entropy. Here energies count from the first image, in which the gas is already near the sheet, at about -0.06 eV from the free gas. The images include the saddles that were climbed. The others are only roughly relaxed, on springs, and can lie a few per cent over those. Of two humps that mirror each other only one was climbed.", "images_height_A": [3.09, 2.57, 2.04, 1.52, 1.0, 0.47, -0.05, -0.58, -1.1, -1.61, -2.14, -2.66, -3.19], "images_eV": [0.0, -0.02, -0.05, -0.08, -0.09, -0.08, -0.08, -0.09, -0.09, -0.08, -0.05, -0.02, 0.0]}, "structures": {"about": "Cartesian positions in Å, from r²SCAN+rVV10, of the guest and then of 30 of the sheet's atoms about its way.", "cell": [[19.986, 0.0, 0.0], [-9.993, 17.309, 0.0], [0.0, 0.0, 14.0]], "empty": ["B -3.12 4.69 -0.12", "N -1.87 4.02 -0.13", "B 1.87 -3.99 0.07", "B -0.62 4.70 -0.08", "N 0.62 4.01 -0.06", "N 4.42 -2.55 0.09", "B 4.39 0.38 0.07", "B 3.15 2.53 0.04", "N 4.39 1.81 0.06", "B 1.87 4.68 -0.01", "N 3.13 3.95 0.02", "B -5.62 0.36 -0.08", "N -4.41 -0.39 -0.07", "B -3.12 -3.96 0.03", "N -1.86 -4.69 0.05", "B -4.38 -1.81 -0.02", "N -3.16 -2.55 0.01", "B -4.40 2.54 -0.15", "B -0.61 -3.99 0.06", "N 0.63 -4.70 0.06", "H -0.56 -2.80 0.08", "H -2.29 -2.05 0.00", "H -3.54 0.11 -0.08", "H -3.37 1.94 -0.19", "H -1.87 3.01 -0.14", "H 0.63 3.00 -0.07", "H 2.14 1.89 0.06", "H 3.33 -0.18 0.09", "H 3.55 -2.05 0.09", "H 1.82 -2.79 0.09"], "well": ["Kr -0.56 0.34 -1.02", "B -3.12 4.69 -0.09", "N -1.87 4.02 -0.08", "B 1.87 -3.99 0.07", "B -0.62 4.70 -0.03", "N 0.62 4.01 0.00", "N 4.42 -2.55 0.09", "B 4.39 0.38 0.09", "B 3.15 2.53 0.08", "N 4.39 1.81 0.08", "B 1.87 4.68 0.03", "N 3.13 3.95 0.05", "B -5.62 0.36 -0.12", "N -4.41 -0.39 -0.14", "B -3.12 -3.96 -0.03", "N -1.86 -4.69 0.01", "B -4.38 -1.81 -0.10", "N -3.16 -2.55 -0.08", "B -4.40 2.54 -0.14", "B -0.61 -3.99 0.04", "N 0.63 -4.70 0.06", "H -0.57 -2.80 0.06", "H -2.29 -2.05 -0.09", "H -3.54 0.11 -0.17", "H -3.37 1.94 -0.17", "H -1.87 3.01 -0.09", "H 0.63 3.00 0.00", "H 2.14 1.89 0.11", "H 3.33 -0.18 0.12", "H 3.55 -2.05 0.10", "H 1.82 -2.79 0.09"]}, "run_times": ["r²SCAN+rVV10 relaxations of the perfect sheet's unit in VASP, at eight lattice constants (2 atoms): 412 s on 8 vCPUs (AMD EPYC).", "starting structures, relaxed by the learned potential PET-MAD-S 1.6, 2 runs (122 atoms): 122 to 554 s each on 4 vCPUs (AMD EPYC).", "r²SCAN+rVV10 relaxation in VASP, with any trials of other spin states, 6 runs (122 to 123 atoms): 945 to 11,182 s each on 16 vCPUs (AMD EPYC, Intel Xeon).", "a search for resting places and paths, by the learned potential PET-MAD-S 1.6 (123 atoms): 421 s on 8 vCPUs (AMD EPYC).", "r²SCAN+rVV10 relaxation of one image across its path, in VASP, 13 runs (123 atoms): 314 to 623 s each on 16 vCPUs (AMD EPYC, Intel Xeon).", "single points in VASP, with any trials of other spin states, by r²SCAN+rVV10, rev-vdW-DF2, RPBE+D3(0), 2 runs (122 to 123 atoms): 1,643 to 2,032 s each on 16 vCPUs (AMD EPYC).", "single points in VASP, with any trials of other spin states, by r²SCAN+rVV10, HSE06+D3(BJ), 2 runs (122 to 123 atoms): 1,185 to 1,648 s each on 32 vCPUs (AMD EPYC).", "single points in VASP, with any trials of other spin states, by r²SCAN+rVV10, rev-vdW-DF2, RPBE+D3(0) (1 atoms): 204 s on 8 vCPUs (AMD EPYC).", "single points in VASP, with any trials of other spin states, by r²SCAN+rVV10, HSE06+D3(BJ) (1 atoms): 141 s on 8 vCPUs (AMD EPYC).", "single points in VASP, with any trials of other spin states, by r²SCAN+rVV10 (1 atoms): 73 s on 8 vCPUs (AMD EPYC)."]}